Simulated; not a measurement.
{"formula": "Cs8Sb2Se", "space_group": "Immm", "property": "band gap", "method": {"name": "HSE06, without phonons or spin–orbit coupling, but for the values that name the coupling", "program": "dft", "known_error": "In our tests on 150 semiconductors to which it gave 1 to 4 eV, HSE06 missed the measured gap by 0.3 eV on average, and was up to about 1 eV too narrow in ionic ones."}, "notes": ["HSE06's band edges were sought on its k-mesh, at points where the ground state's bands lie at or near their edges, and where its own levels pointed to a narrower gap. So a place that symmetry doesn't fix is usually taken from those bands, and is only rough.", "The change that spin–orbit coupling makes to the gap is from HSE06 made self-consistent with it.", "In our tests on 16 gaps under 4 eV, HSE06 with the coupling was 0.2 eV narrower than measured on average, and it can be 1 eV narrower in an ionic crystal.", "Coordinates of k are in the reciprocal axes of the conventional cell."], "structure": {"cell": {"a": 6.332, "b": 8.668, "c": 19.121}, "sites": [["Cs", "4g", 0, 0.2556, 0], ["Cs", "4i", 0, 0, 0.1905], ["Cs", "8l", 0, 0.2435, 0.356], ["Sb", "4j", 0.5, 0, 0.3213], ["Se", "2b", 0, 0.5, 0.5]], "relaxed_in": "r²SCAN+rVV10", "starting_structure": "a calculated one from the Alexandria database"}, "values": {"band_gap_eV": 1.08, "gap_type": "indirect", "valence_top_at": "near k = (0.41, 0, 1)", "conduction_bottom_at": "Γ", "least_direct_gap_eV": 1.33, "least_direct_gap_at": "Γ", "band_gap_with_spin_orbit_eV": 1.02, "least_direct_gap_with_spin_orbit_eV": 1.24}, "ground_state": {"method": "r²SCAN+rVV10", "program": "dft", "energy_above_hull_meV_per_atom": 14, "band_gap_eV": 0.75, "band_gap_with_spin_orbit_eV": 0.71, "magnetic_order": "none"}, "run_times": {"this_property": ["HSE06 single point with band energies (11 atoms, 36 k-points, bands at 4 k-points): 26 s on 32 vCPUs (Intel Xeon).", "HSE06 single point with band energies (11 atoms, 9 k-points, bands at 1 k-point): 11 s on 16 vCPUs (Intel Xeon).", "HSE06+SOC single point with band energies (11 atoms, 9 k-points, bands at 1 k-point): 52 s on 32 vCPUs (Intel Xeon).", "Together these used 45 vCPU-minutes."]}}